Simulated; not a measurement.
{"formula": "Cr6RhIr5", "space_group": "Immm", "property": "Mössbauer parameters", "of": {"nucleus": "193Ir"}, "method": {"name": "r²SCAN", "program": "dft", "known_error": "These runs use the DFT code's usual PAW data, as the ground state did."}, "notes": ["The hyperfine field rests on the calculated magnetic order, leaves out its orbital and dipolar parts, which can be as large, and isn't given as a value. It has hardly been tested at this nucleus, and may be several times off.", "Spin–orbit coupling is left out, which can move the gradients at and beside Ir. In our tests it moved some heavy elements' by next to nothing, and Bi's in Bi₂Se₃ by over half.", "The gradients are those of the magnetic state, whose order, uneven filling of the orbitals or slight distortion can give a site a gradient or an asymmetry that the structure's symmetry forbids.", "The remaining notes are on the crystal's structure and ground state.", "r²SCAN puts the magnetic metals Cr, Fe and Co too low in energy beside many of their compounds, so one that has been made can seem unstable, most of all where that element is among its competing phases.", "r²SCAN can give a metal moments that are too large, or that the real one lacks, and can choose the wrong order.", "r²SCAN's large moments on Cr made several metals' volumes over 5% too large in our tests."], "structure": {"cell": {"a": 3.84, "b": 7.381, "c": 11.526}, "sites": [["Cr", "4g", 0, 0.2497, 0], ["Cr", "8l", 0, 0.2501, 0.3332], ["Rh", "2b", 0, 0.5, 0.5], ["Ir", "2c", 0.5, 0.5, 0], ["Ir", "4i", 0, 0, 0.1664], ["Ir", "4j", 0.5, 0, 0.3327]], "relaxed_in": "r²SCAN", "starting_structure": "a calculated one from the Alexandria database"}, "values": {"sites": {"Ir1": {"isomer_shift_mm_per_s": 1.14, "quadrupole_splitting_mm_per_s": 1.16, "Vzz_1e21_V_per_m2": 7.52, "asymmetry": 0.13, "Vzz_axis": "along b", "contact_hyperfine_field_T": null}, "Ir2": {"isomer_shift_mm_per_s": 1.23, "quadrupole_splitting_mm_per_s": 1.16, "Vzz_1e21_V_per_m2": 7.5, "asymmetry": 0.04, "Vzz_axis": "along b", "contact_hyperfine_field_T": null}, "Ir3": {"isomer_shift_mm_per_s": 1.14, "quadrupole_splitting_mm_per_s": 1.34, "Vzz_1e21_V_per_m2": 8.72, "asymmetry": 0.0, "Vzz_axis": "along b", "contact_hyperfine_field_T": null}}, "mean_isomer_shift_mm_per_s": 1.18}, "ground_state": {"method": "r²SCAN", "program": "dft", "energy_above_hull_meV_per_atom": 9, "magnetic_order": "antiferromagnetic"}, "notes_on_the_results": {"notes": ["The parameters are for atoms at rest. Velocities are for the γ ray of 73 keV. The splitting has the sign of eQVzz, for the ground level's tabulated quadrupole moment Q of +751 mb (Stone, IAEA, INDC(NDS)-0833, 2021). A site's number counts its element's sites in the structure's order.", "At Ir1 the calculation gives a contact hyperfine field of size 1.8 T.", "At Ir2 the calculation gives a contact hyperfine field of size 0.6 T.", "At Ir3 the calculation gives a contact hyperfine field of size 0.4 T.", "By Löwdin's projections in the DFT code, Ir1's d orbitals hold 7.96 electrons, and dxy + dx²−y² − (dxz + dyz)/2 − dz² is −0.07, with z along the axis of Vzz; Ir2's d orbitals hold 7.97 electrons, and dxy + dx²−y² − (dxz + dyz)/2 − dz² is −0.06, with z along the axis of Vzz; Ir3's d orbitals hold 7.96 electrons, and dxy + dx²−y² − (dxz + dyz)/2 − dz² is −0.08, with z along the axis of Vzz. These counts move charge from anions to cations, so they compare only between sites with like neighbours, and to about 0.03 electron. A positive imbalance makes Vzz more positive, but uneven p orbitals, which aren't counted, often outweigh it.", "The isomer shift is against Ir metal, from the density at the nucleus by a straight line that is fitted to the measured shifts of 7 sites. So few sites make the known error itself unsure, and five of them are complex ions, which we calculated in salts of our own choice."]}, "run_times": {"this_property": ["r²SCAN single point with electric field gradients (24 atoms, 576 k-points, spin-polarised): 2.3 min on 16 vCPUs (Intel Xeon).", "r²SCAN single point with electric field gradients on a coarser k-mesh as a check (24 atoms, 270 k-points, spin-polarised): 74 s on 16 vCPUs (Intel Xeon).", "r²SCAN single point (24 atoms, 270 k-points, spin-polarised): 73 s on 16 vCPUs (AMD EPYC).", "Together these used 76 vCPU-minutes."]}}